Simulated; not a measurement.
{"material": "amorphous SiO₂/largely crystalline HfO₂ with an oxide layer of 75% Yb and 25% Sr", "family": "dipole layers between amorphous silica and largely crystalline hafnia", "design": {"dopant": "Yb", "codopant": "Sr", "share": 25}, "added_cations_1e14_per_cm2": {"Sr": 1.81, "Yb": 5.44}, "method": "Learned potentials made this structure. NEP89 quenched the two films, and PET-MAD relaxed them, and then, with every mass set to 25 u, melted the middle of the stack at 5000 K, held it at 3200 K for 4.5 ps, cooled it to 1400 K in 9 ps and then to 100 K, and relaxed it. r²SCAN in VASP at 420 eV (PAW, Γ point, dipole correction) then relaxed it for up to 12 steps, towards 0.12 eV/Å. Atoms tagged 0 stayed where the potentials put them, and those tagged 2 moved as one body. A threshold shift is the vacuum step of a blank, which is the same stack with a layer of HfO₂, less this stack's. The learned potential is poor for open 4f shells, so it melted Lu in place of Yb, and only the DFT relaxation tells the two apart. There Yb is trivalent, with its 4f electrons held in the core, so their levels are left out of the gap. Our DFT code has no PAW file of Eu, Gd or Yb with 4f in the core, so VASP calculated these cells. The undoped ones are our DFT code's.", "check_against_measurements": "This method missed its check: for six elements, differences between mean shifts were 0.32 V off, where 0.25 was allowed and predicting no change gives 0.44. That supports a large change's direction, and not its size. The other quantities are unchecked. Measured with Sr alone, in other stacks: the most negative of five caps of unknown dose (Kirsch et al., Applied Physics Letters, 2008), whose shifts were 0.25 to 0.6 V in size (Sivasubramani et al., VLSI Symposium 2007). No measured shift was compared for Yb.", "limits": "There is no silicon channel, gate metal or fixed charge, and the layer was put at the interface by hand. The potentials have no explicit long-range electrostatics. PET-MAD's energies favour large dipoles more than r²SCAN's do, so it probably exaggerates differences between layers. The slab's free faces can set its gap. The melt's height is fixed by an assumed volume for each oxide, which the added thickness mostly repeats.", "note": "This is one small glass. Its step scatters from glass to glass by 0.6 to 1.2 V, depending on the layer, so only the mean of many is a prediction. A state's shares are of its weight inside VASP's PAW spheres, and another division would give other shares.", "zero_of_the_shifts": "The blank only adds HfO₂ to HfO₂, which should shift nothing, yet its vacuum step lies 0.26 ± 0.05 V from that of the stack with no layer, for an unknown cause. So the zero of these shifts is unsure by about that much, and those from the blank were mostly more negative than the measured ones.", "threshold_shift_of_all_cells_V": {"mean": -0.468, "standard_error": 0.078, "cells": 127, "mean_from_the_stack_with_no_layer": -0.205}, "r2SCAN": {"vacuum_step_hafnia_less_silica_eV": -0.592, "slab_gap_eV": 4.036, "highest_filled_state_shares": {"O": 0.94, "Si": 0.0, "Hf": 0.06, "Yb": 0.0, "Sr": 0.0}, "lowest_empty_state_shares": {"O": 0.26, "Si": 0.03, "Hf": 0.36, "Yb": 0.32, "Sr": 0.03}, "threshold_shift_V": -1.068, "largest_force_left_eV_per_angstrom": 0.124, "dopants": {"Sr": {"effective_coordination_number": 4.13, "oxygen_bond_angstrom": 2.518, "share_of_its_oxygens_on_Si": 0.44, "share_of_its_oxygens_on_Hf": 0.44}, "Yb": {"effective_coordination_number": 5.35, "oxygen_bond_angstrom": 2.184, "share_of_its_oxygens_on_Si": 0.28, "share_of_its_oxygens_on_Hf": 0.76}}, "Si_O_Si_bridges": 44, "oxygens_on_one_Si": 8, "O_O_bonds": 0}, "structure_from_the_learned_potentials": {"cell_angstrom": [10.5, 10.5, 29.0], "elements": "O O O O O O Si O O O O Si O Si O O O O O O Si Si O O O Si O O Si Si O O Si O O O Si Si O O O Si O Si O Si O O O O O Si Si Si O O Si Si O Si O Si O Si O O O Si O O O Si O Hf Hf O O Hf O Hf Hf O O Hf O O Hf O O O O O Hf Hf Hf O O O O O O Hf O Hf O O O Hf O Hf O Hf Hf Hf O O Hf O O O O O O Hf O O O O O O O O Hf O O O Hf Hf O O Hf Hf O O O Yb O Sr O O Sr Yb O Yb Yb Yb O O O O O O Yb", "tags": "0111001010010010101010111001010000101100101101000110011100100100110111011222112211222222211111112221222212221112211111212111122211211221212221111111111111111111111", "positions_angstrom": [[5.513, 0.102, 5.47], [9.744, 0.716, 9.845], [10.277, 6.415, 12.205], [6.251, 7.157, 10.312], [1.048, 9.253, 6.234], [4.401, 6.578, 8.358], [4.313, 3.577, 9.59], [0.268, 1.223, 5.429], [6.408, 0.063, 10.037], [9.171, 1.807, 7.415], [7.974, 6.078, 5.301], [4.585, 2.043, 12.151], [6.774, 4.021, 6.279], [9.333, 6.546, 8.042], [5.787, 1.018, 12.46], [2.059, 8.61, 8.547], [9.661, 8.865, 11.11], [5.366, 3.629, 8.361], [9.553, 6.736, 9.645], [2.837, 3.448, 8.92], [5.097, 7.692, 9.298], [8.251, 4.642, 6.079], [4.322, 4.829, 10.66], [6.182, 8.966, 12.23], [3.049, 5.262, 13.145], [6.03, 10.327, 8.484], [4.247, 4.987, 6.316], [8.208, 0.258, 11.964], [10.263, 1.562, 8.568], [2.422, 8.812, 10.084], [8.074, 7.434, 7.488], [4.642, 2.486, 6.062], [9.298, 1.867, 5.795], [9.106, 3.44, 5.357], [0.406, 0.508, 12.221], [2.879, 0.58, 5.969], [6.646, 10.426, 11.642], [7.281, 4.73, 16.349], [4.71, 0.629, 7.943], [7.489, 8.835, 5.374], [3.153, 1.342, 12.598], [4.408, 0.924, 6.353], [1.44, 7.798, 10.864], [1.861, 1.032, 11.638], [7.22, 0.104, 7.43], [4.391, 4.994, 12.294], [5.75, 8.758, 8.247], [9.016, 5.047, 7.469], [2.831, 7.26, 6.413], [1.577, 2.563, 11.094], [2.27, 10.366, 10.575], [1.318, 0.357, 6.349], [1.547, 7.996, 7.14], [1.465, 3.57, 9.757], [8.827, 4.32, 16.569], [1.253, 5.001, 10.363], [7.268, 7.373, 6.054], [4.265, 6.544, 6.736], [5.307, 6.311, 12.616], [5.257, 3.793, 6.748], [1.049, 0.831, 7.886], [6.404, 7.342, 11.924], [5.643, 7.14, 6.094], [7.098, 10.354, 5.819], [4.56, 2.274, 10.535], [3.98, 8.393, 10.266], [0.276, 7.023, 7.422], [9.652, 10.461, 11.282], [7.762, 7.042, 12.675], [0.183, 3.055, 8.969], [8.124, 0.929, 5.157], [10.345, 7.397, 10.919], [3.536, 2.319, 18.406], [0.447, 1.899, 23.412], [0.448, 7.154, 23.411], [5.7, 3.052, 23.834], [0.52, 7.658, 18.784], [4.117, 6.124, 19.755], [9.202, 8.304, 23.835], [9.199, 9.739, 22.307], [0.348, 0.766, 19.802], [9.304, 9.809, 20.234], [2.193, 8.302, 23.837], [7.447, 7.156, 23.416], [7.447, 0.65, 21.826], [3.947, 0.65, 21.824], [2.198, 4.488, 22.314], [5.698, 8.304, 23.843], [9.198, 5.862, 23.784], [5.683, 4.739, 20.166], [2.487, 4.795, 20.124], [3.935, 5.068, 17.976], [3.113, 1.296, 16.372], [0.032, 6.654, 16.92], [7.217, 0.84, 19.582], [7.273, 5.834, 15.179], [7.451, 3.376, 22.019], [3.948, 5.901, 21.829], [0.451, 5.893, 21.831], [7.534, 9.712, 18.24], [0.449, 3.367, 22.022], [3.947, 7.152, 23.415], [5.695, 0.612, 23.781], [2.197, 9.737, 22.306], [5.365, 8.04, 16.247], [0.448, 8.617, 22.012], [2.201, 5.86, 23.785], [5.699, 4.493, 22.31], [8.655, 6.858, 18.368], [4.088, 0.747, 19.669], [4.905, 3.504, 12.813], [5.697, 9.74, 22.311], [9.202, 4.49, 22.313], [7.425, 5.905, 19.64], [5.91, 7.229, 19.516], [0.306, 10.179, 18.05], [2.219, 3.912, 18.35], [5.587, 9.952, 20.162], [2.196, 3.049, 23.842], [5.644, 2.041, 20.111], [3.948, 3.375, 22.025], [0.514, 4.77, 17.648], [3.497, 7.846, 18.981], [2.02, 8.762, 18.092], [1.877, 7.453, 16.58], [9.197, 0.609, 23.779], [3.949, 8.624, 22.026], [0.447, 0.643, 21.827], [1.63, 0.403, 15.517], [5.654, 0.759, 17.926], [7.447, 5.902, 21.831], [9.997, 2.083, 16.753], [6.57, 1.439, 16.252], [9.198, 3.052, 23.839], [5.696, 5.862, 23.784], [3.4, 10.268, 17.795], [7.448, 1.906, 23.408], [9.24, 8.744, 18.541], [7.447, 8.624, 22.024], [2.196, 0.607, 23.778], [3.947, 1.902, 23.41], [9.396, 3.258, 18.425], [2.195, 10.271, 20.104], [9.55, 8.471, 16.436], [7.487, 2.376, 18.064], [10.1, 0.153, 16.001], [0.856, 2.558, 19.084], [3.943, 6.276, 15.678], [6.279, 3.47, 16.01], [9.071, 1.75, 19.787], [7.284, 8.435, 15.004], [0.276, 3.664, 15.59], [4.794, 1.195, 15.386], [5.513, 3.413, 18.466], [1.147, 4.798, 12.398], [5.45, 8.855, 18.132], [8.901, 4.51, 19.968], [10.153, 3.817, 13.533], [6.751, 5.124, 17.838], [2.309, 3.211, 16.261], [7.946, 0.32, 15.415], [0.007, 5.909, 15.089], [8.916, 5.596, 13.723]]}, "structure_after_r2SCAN": {"cell_angstrom": [10.5, 10.5, 29.0], "elements": "O O O O O O Si O O O O Si O Si O O O O O O Si Si O O O Si O O Si Si O O Si O O O Si Si O O O Si O Si O Si O O O O O Si Si Si O O Si Si O Si O Si O Si O O O Si O O O Si O Hf Hf O O Hf O Hf Hf O O Hf O O Hf O O O O O Hf Hf Hf O O O O O O Hf O Hf O O O Hf O Hf O Hf Hf Hf O O Hf O O O O O O Hf O O O O O O O O Hf O O O Hf Hf O O Hf Hf O O O Yb O Sr O O Sr Yb O Yb Yb Yb O O O O O O Yb", "tags": "0111001010010010101010111001010000101100101101000110011100100100110111011222112211222222211111112221222212221112211111212111122211211221212221111111111111111111111", "positions_angstrom": [[5.513, 0.102, 5.47], [9.725, 0.733, 9.84], [10.222, 6.434, 12.196], [6.256, 7.16, 10.294], [1.048, 9.253, 6.234], [4.401, 6.578, 8.358], [4.311, 3.58, 9.592], [0.268, 1.223, 5.429], [6.411, 0.089, 10.028], [9.171, 1.807, 7.415], [7.974, 6.078, 5.301], [4.565, 2.062, 12.16], [6.774, 4.021, 6.279], [9.333, 6.546, 8.042], [5.783, 1.053, 12.454], [2.059, 8.61, 8.547], [9.642, 8.876, 11.062], [5.366, 3.629, 8.361], [9.548, 6.729, 9.637], [2.837, 3.448, 8.92], [5.094, 7.692, 9.295], [8.251, 4.642, 6.079], [4.312, 4.842, 10.648], [6.108, 9.0, 12.199], [2.998, 5.297, 13.113], [6.03, 10.327, 8.484], [4.247, 4.987, 6.316], [8.194, 0.252, 11.965], [10.263, 1.562, 8.568], [2.417, 8.799, 10.09], [8.074, 7.434, 7.488], [4.642, 2.486, 6.062], [9.298, 1.867, 5.795], [9.106, 3.44, 5.357], [0.394, 0.49, 12.202], [2.879, 0.58, 5.969], [6.627, 10.451, 11.636], [7.06, 4.84, 16.279], [4.71, 0.629, 7.943], [7.489, 8.835, 5.374], [3.14, 1.342, 12.586], [4.408, 0.924, 6.353], [1.424, 7.791, 10.865], [1.851, 1.017, 11.632], [7.22, 0.104, 7.43], [4.352, 5.021, 12.283], [5.75, 8.758, 8.247], [9.016, 5.047, 7.469], [2.831, 7.26, 6.413], [1.56, 2.537, 11.074], [2.272, 10.35, 10.576], [1.318, 0.357, 6.349], [1.547, 7.996, 7.14], [1.463, 3.565, 9.76], [8.603, 4.414, 16.505], [1.236, 4.991, 10.378], [7.268, 7.373, 6.054], [4.265, 6.544, 6.736], [5.271, 6.343, 12.579], [5.257, 3.793, 6.748], [1.049, 0.831, 7.886], [6.365, 7.378, 11.903], [5.643, 7.14, 6.094], [7.098, 10.354, 5.819], [4.555, 2.282, 10.538], [3.973, 8.374, 10.266], [0.276, 7.023, 7.422], [9.635, 10.466, 11.269], [7.728, 7.13, 12.654], [0.192, 3.058, 8.946], [8.124, 0.929, 5.157], [10.325, 7.406, 10.911], [3.262, 2.444, 18.366], [0.177, 2.056, 23.323], [0.178, 7.311, 23.321], [5.43, 3.209, 23.745], [0.233, 7.808, 18.733], [3.871, 6.247, 19.689], [8.931, 8.461, 23.746], [8.928, 9.896, 22.217], [0.067, 0.893, 19.726], [9.036, 9.941, 20.147], [1.922, 8.458, 23.747], [7.177, 7.312, 23.326], [7.177, 0.807, 21.737], [3.677, 0.807, 21.734], [1.928, 4.645, 22.224], [5.428, 8.46, 23.754], [8.928, 6.018, 23.695], [5.423, 4.872, 20.086], [2.226, 4.94, 20.063], [3.673, 5.188, 17.93], [2.88, 1.438, 16.333], [-0.173, 6.798, 16.899], [6.951, 0.981, 19.517], [7.104, 5.945, 15.11], [7.181, 3.533, 21.93], [3.677, 6.058, 21.739], [0.18, 6.05, 21.742], [7.258, 9.872, 18.158], [0.179, 3.524, 21.932], [3.677, 7.309, 23.326], [5.424, 0.769, 23.691], [1.926, 9.894, 22.216], [5.114, 8.144, 16.205], [0.177, 8.774, 21.923], [1.93, 6.016, 23.696], [5.429, 4.649, 22.22], [8.39, 7.006, 18.318], [3.833, 0.888, 19.608], [4.866, 3.533, 12.806], [5.427, 9.897, 22.222], [8.931, 4.647, 22.223], [7.154, 6.038, 19.561], [5.652, 7.353, 19.428], [0.039, 10.304, 17.976], [1.955, 4.035, 18.325], [5.319, 10.094, 20.083], [1.925, 3.206, 23.752], [5.38, 2.176, 20.042], [3.678, 3.532, 21.935], [0.264, 4.899, 17.622], [3.248, 7.97, 18.945], [1.763, 8.914, 18.132], [1.635, 7.634, 16.58], [8.926, 0.766, 23.69], [3.678, 8.78, 21.937], [0.177, 0.8, 21.738], [1.378, 0.654, 15.41], [5.369, 0.925, 17.87], [7.176, 6.059, 21.742], [9.754, 2.185, 16.742], [6.333, 1.557, 16.212], [8.928, 3.208, 23.75], [5.426, 6.018, 23.694], [3.139, 10.384, 17.71], [7.178, 2.063, 23.319], [8.954, 8.887, 18.449], [7.177, 8.78, 21.935], [1.926, 0.764, 23.688], [3.676, 2.059, 23.32], [9.137, 3.388, 18.385], [1.918, 10.379, 20.015], [9.31, 8.58, 16.363], [7.231, 2.496, 18.004], [9.868, 0.289, 15.932], [0.597, 2.684, 19.04], [3.646, 6.405, 15.656], [6.062, 3.579, 15.932], [8.811, 1.879, 19.718], [7.054, 8.518, 14.976], [0.084, 3.745, 15.587], [4.551, 1.346, 15.343], [5.25, 3.532, 18.391], [1.072, 4.827, 12.416], [5.177, 8.984, 18.073], [8.627, 4.649, 19.886], [10.035, 3.882, 13.515], [6.513, 5.239, 17.763], [2.102, 3.367, 16.241], [7.697, 0.439, 15.364], [-0.104, 5.98, 15.086], [8.815, 5.67, 13.725]]}, "run_times": ["melt and quench of 2 cells with the learned potential PET-MAD, 64 runs (163 atoms): 2,283 to 5,986 s each on 4 vCPUs (AMD EPYC, Intel Xeon).", "r²SCAN relaxation in VASP, 127 runs (163 atoms): 1,312 to 5,011 s each on 16 vCPUs (AMD EPYC, Intel Xeon).", "HSE06 single point in VASP, 4 runs (163 atoms): 970 to 1,998 s each on 16 vCPUs (AMD EPYC)."]}